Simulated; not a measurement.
{"series": "Core levels of the products of the adsorption of the methylsilanes on bare β-Ga₂O₃(010)", "what_changes": "the number of methyl groups", "about": "These values are gathered from the members' own records, and the series may have further members that aren't given here. A pair of members is compared in the methods that have both. The methods disagree on it if two put it in opposite orders, each by more than any stated margin, and it's otherwise too close to tell if one is within that margin. Signs are counted likewise. A percentage is null where the mean size is within the margin. Agreement between methods doesn't show that they're right.", "quantities": [{"quantity": "Si 2p3/2 binding energy from the clean face's vacuum level, in eV", "methods_and_checks": ["Plane-wave PAW DFT in VASP 6.6.1, as the difference of total energies with and without a core hole, corrected on a surface for the hole's periodic images. Each functional takes the same structure, which r²SCAN+rVV10 in our DFT code relaxed, mostly from a learned potential's proposal. Each element's binding energies are tied to one measured line, so the functionals' agreement on their size shows little, and it's their changes between members that test them. The runs have a frozen core, and on our test molecules r²SCAN's 2p shifts of Al, Si, P and S were on average 6 to 7% larger than all-electron PySCF's, by up to 0.6 eV, and some metals' were off by as large a share or more. A small shift whose initial- and final-state parts nearly cancel can be off by a larger one. A member with unlike atoms of an element gives the sort that its note names. Unless the quantity names an element, that atom can be of another element from one member to the next, as the one that binds comes first. Outside metals each face has its own zero, its vacuum level, so a change of binding energy between faces includes that of their potentials, and spectra wouldn't show it as it stands. Members can differ in their site and coverage, and their own records have the known errors."], "members": [{"member": "SiH4", "note": "2p3/2 of Si in SiH3, bonded to 3 H, and to O of the surface; its sort is unchecked against measurements", "r²SCAN": 107.13, "HSE06": 107.18, "PBEsol": 107.0}, {"member": "SiHMe3", "note": "2p3/2 of Si in C3H9Si, bonded to 3 C, and to O of the surface; its sort is unchecked against measurements", "r²SCAN": 106.55, "HSE06": 106.58, "PBEsol": 106.52}], "agreement": {"margin": 0.1, "all methods": {"on_each_member's_sign": {"agree": 2, "disagree": 0}, "on_each_pair's_order": {"agree": 1, "disagree": 0}}, "HSE06 against r²SCAN": {"on_each_member's_sign": {"agree": 2, "disagree": 0}, "on_each_pair's_order": {"agree": 1, "disagree": 0}, "mean_difference": 0.04, "mean_absolute_difference_as_percent_of_the_mean_size": 0.0, "mean_absolute_difference_in_changes_between_members_as_percent_of_their_mean_size": 3.4}, "PBEsol against r²SCAN": {"on_each_member's_sign": {"agree": 2, "disagree": 0}, "on_each_pair's_order": {"agree": 1, "disagree": 0}, "mean_difference": -0.08, "mean_absolute_difference_as_percent_of_the_mean_size": 0.1, "mean_absolute_difference_in_changes_between_members_as_percent_of_their_mean_size": 17.2}}}, {"quantity": "shift of the named atom's line from the free molecule's, in eV", "methods_and_checks": ["Plane-wave PAW DFT in VASP 6.6.1, as the difference of total energies with and without a core hole, corrected on a surface for the hole's periodic images. Each functional takes the same structure, which r²SCAN+rVV10 in our DFT code relaxed, mostly from a learned potential's proposal. Each element's binding energies are tied to one measured line, so the functionals' agreement on their size shows little, and it's their changes between members that test them. The runs have a frozen core, and on our test molecules r²SCAN's 2p shifts of Al, Si, P and S were on average 6 to 7% larger than all-electron PySCF's, by up to 0.6 eV, and some metals' were off by as large a share or more. A small shift whose initial- and final-state parts nearly cancel can be off by a larger one. A member with unlike atoms of an element gives the sort that its note names. Unless the quantity names an element, that atom can be of another element from one member to the next, as the one that binds comes first. Outside metals each face has its own zero, its vacuum level, so a change of binding energy between faces includes that of their potentials, and spectra wouldn't show it as it stands. Members can differ in their site and coverage, and their own records have the known errors."], "members": [{"member": "SiH4", "note": "2p3/2 of Si in SiH3, bonded to 3 H, and to O of the surface; counted from free SiH4's Si bonded to 4 H; its sort is unchecked against measurements", "r²SCAN": 0.03, "HSE06": 0.08, "PBEsol": -0.1}, {"member": "SiHMe3", "note": "2p3/2 of Si in C3H9Si, bonded to 3 C, and to O of the surface; counted from free SiHMe3's Si bonded to H and 3 C; its sort is unchecked against measurements", "r²SCAN": 0.59, "HSE06": 0.6, "PBEsol": 0.52}], "agreement": {"margin": 0.1, "all methods": {"on_each_member's_sign": {"agree": 1, "disagree": 0, "too_close_to_tell": 1}, "on_each_pair's_order": {"agree": 1, "disagree": 0}}, "HSE06 against r²SCAN": {"on_each_member's_sign": {"agree": 1, "disagree": 0, "too_close_to_tell": 1}, "on_each_pair's_order": {"agree": 1, "disagree": 0}, "mean_difference": 0.03, "mean_absolute_difference_as_percent_of_the_mean_size": 9.7, "mean_absolute_difference_in_changes_between_members_as_percent_of_their_mean_size": 7.1}, "PBEsol against r²SCAN": {"on_each_member's_sign": {"agree": 1, "disagree": 0, "too_close_to_tell": 1}, "on_each_pair's_order": {"agree": 1, "disagree": 0}, "mean_difference": -0.1, "mean_absolute_difference_as_percent_of_the_mean_size": 32.3, "mean_absolute_difference_in_changes_between_members_as_percent_of_their_mean_size": 10.7}}}, {"quantity": "shift from the substrate's own line, of a surface atom that the species has changed, in eV", "methods_and_checks": ["Plane-wave PAW DFT in VASP 6.6.1, as the difference of total energies with and without a core hole, corrected on a surface for the hole's periodic images. Each functional takes the same structure, which r²SCAN+rVV10 in our DFT code relaxed, mostly from a learned potential's proposal. Each element's binding energies are tied to one measured line, so the functionals' agreement on their size shows little, and it's their changes between members that test them. The runs have a frozen core, and on our test molecules r²SCAN's 2p shifts of Al, Si, P and S were on average 6 to 7% larger than all-electron PySCF's, by up to 0.6 eV, and some metals' were off by as large a share or more. A small shift whose initial- and final-state parts nearly cancel can be off by a larger one. A member with unlike atoms of an element gives the sort that its note names. Unless the quantity names an element, that atom can be of another element from one member to the next, as the one that binds comes first. Outside metals each face has its own zero, its vacuum level, so a change of binding energy between faces includes that of their potentials, and spectra wouldn't show it as it stands. Members can differ in their site and coverage, and their own records have the known errors."], "members": [{"member": "SiH4", "note": "1s of surface O bonded to 2 Ga, and to Si of the species; its sort is unchecked against measurements", "r²SCAN": 1.07, "HSE06": 1.06, "PBEsol": 1.0}, {"member": "SiHMe3", "note": "1s of surface O bonded to 2 Ga, and to Si of the species; its sort is unchecked against measurements", "r²SCAN": 1.05, "HSE06": 1.07, "PBEsol": 1.03}], "agreement": {"margin": 0.1, "all methods": {"on_each_member's_sign": {"agree": 2, "disagree": 0}, "on_each_pair's_order": {"agree": 0, "disagree": 0, "too_close_to_tell": 1}}, "HSE06 against r²SCAN": {"on_each_member's_sign": {"agree": 2, "disagree": 0}, "on_each_pair's_order": {"agree": 0, "disagree": 0, "too_close_to_tell": 1}, "mean_difference": 0.005, "mean_absolute_difference_as_percent_of_the_mean_size": 1.4, "mean_absolute_difference_in_changes_between_members_as_percent_of_their_mean_size": null}, "PBEsol against r²SCAN": {"on_each_member's_sign": {"agree": 2, "disagree": 0}, "on_each_pair's_order": {"agree": 0, "disagree": 0, "too_close_to_tell": 1}, "mean_difference": -0.045, "mean_absolute_difference_as_percent_of_the_mean_size": 4.2, "mean_absolute_difference_in_changes_between_members_as_percent_of_their_mean_size": null}}}]}